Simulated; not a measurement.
{"formula": "Fe2Zn", "space_group": "Cmcm", "property": "relaxed structure and formation energy", "method": {"name": "r²SCAN", "program": "dft", "known_error": "On magnetic metals in our tests, it missed measured formation enthalpies by 0.08 eV per atom and volumes by 2% on average. Its competing phases and elements may have used any of our builds. Put on one zero, their energies agreed within 0.13 meV per atom in nine of ten, but about one magnetic run in fifty ended in another state."}, "notes": ["A learned potential took the relaxation's first steps, and DFT finished it. No distortion of lower symmetry was looked for, except any that an order of spins or orbitals brings, so the crystal may be unstable against one.", "The hull is built from a list of measured and predicted phases of these elements, in the same method. Most of those were relaxed by a learned potential and then loosely by DFT, which in a few left the potential's cell as it was.", "In our tests the cohesive energies of 22 transition metals missed by 0.4 eV per atom on average, and a compound carries its elements' errors in proportion.", "The states at the Fermi level are averaged over about 0.1 eV.", "A label such as Fe1 counts that element's sites, in the structure's order.", "The formation energy is relative to ferromagnetic bcc Fe and hcp Zn.", "r²SCAN puts the magnetic metals Cr, Fe and Co too low in energy beside many of their compounds, so one that has been made can seem unstable, most of all where that element is among its competing phases. In our tests, the formation energies of CoSb, Co₂P, Zr₂Co, HfCo₂, FeGe, FeSi and Cr₃Si lay about 0.1 to 0.2 eV per atom above measured ones, but those of Pt's alloys with Cr or Fe (CrPt₃, FePt, FePt₃ and Fe₃Pt) lay about as far below.", "r²SCAN can give a metal moments that are too large, or that the real one lacks, and can choose the wrong order."], "values": {"formation_energy_eV_per_atom": 0.027, "energy_above_hull_meV_per_atom": 42, "cohesive_energy_eV_per_atom": 3.57, "band_gap_eV": 0.0, "states_at_fermi_level_per_eV_per_atom": 0.42, "unenhanced_sommerfeld_coefficient_mJ_per_K2_per_mol_of_atoms": 0.98, "density_g_per_cm3": 8.07, "volume_Å3_per_atom": 12.14, "magnetic_order": "ferromagnetic", "kind_of_order_is_decided_in_this_method": true, "net_moment_μB_per_formula_unit": 4.9, "dimensions_of_bonding": 3, "is_polar": false, "nearest_neighbours_Å": {"Fe–Fe": 2.45, "Fe–Zn": 2.51}, "neighbours": {"Fe1": "6 Fe (2 at 2.45, 2 at 2.48 and 2 at 2.59 Å) and 6 Zn (2 at 2.56 and 4 at 2.83 Å)", "Fe2": "8 Fe (2 at 2.45, 2 at 2.48 and 4 at 2.83 Å) and 4 Zn at 2.51 Å", "Zn": "10 Fe (4 at 2.51, 2 at 2.56 and 4 at 2.83 Å) and 2 Zn at 2.51 Å"}, "lowest_mixture_of_other_formulas": [{"formula": "Fe", "share_of_atoms": 0.518}, {"formula": "Fe4Zn9", "space_group": "I-43m", "share_of_atoms": 0.481, "formation_energy_eV_per_atom": -0.031, "structure_is_from": "the Materials Project"}], "energy_above_that_mixture_meV_per_atom": 42}, "structure": {"cell": {"a": 4.016, "b": 9.111, "c": 3.981}, "sites": [["Fe", "4c", 0, 0.0914, 0.25], ["Fe", "4c", 0, 0.7516, 0.25], ["Zn", "4c", 0, 0.4163, 0.25]], "relaxed_in": "r²SCAN", "before_relaxation": {"source": "a calculated one from the Alexandria database", "space_group": "Cmcm", "cell": {"a": 3.994, "b": 9.224, "c": 3.982}, "sites": [["Fe", "4c", 0, 0.093, 0.25], ["Fe", "4c", 0, 0.7519, 0.25], ["Zn", "4c", 0, 0.4161, 0.25]]}}, "notes_on_the_results": {"notes": ["Another structure of this formula, one from Alexandria in space group P-3m1, lies 4 meV per atom above the crystal, which counts as a tie, and has nearly the same volume."]}, "run_times": {"relaxation_and_ground_state": ["The learned potential PET-OMat, first guess at the structure, which DFT may not use (6 atoms): 9 s on 4 vCPUs (AMD EPYC).", "r²SCAN single point, 14 runs: from 6 s (6 atoms, 144 k-points, spin-polarised) to 17 s (12 atoms, 252 k-points, spin-polarised, light settings) on 4 vCPUs, summing to 2.8 min.", "r²SCAN single point, 11 runs (12 atoms, spin-polarised): from 7 s (240 k-points, light settings) to 14 s (576 k-points) on 16 vCPUs, summing to 97 s.", "r²SCAN relaxation, 3 runs (spin-polarised): from 11 s (6 atoms, 560 k-points, 6 steps) to 18 s (12 atoms, 240 k-points, 9 steps) on 16 vCPUs (AMD EPYC), summing to 42 s.", "r²SCAN single point (12 atoms, 252 k-points, spin-polarised, light settings): 40 s on 4 vCPUs (AMD EPYC).", "r²SCAN single point with band energies (6 atoms, 1,152 k-points, bands at 481 k-points, spin-polarised): 12 s on 16 vCPUs (AMD EPYC).", "Together these used 55 vCPU-minutes."]}}